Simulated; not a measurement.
{"formula": "C12H24Ba2Cl2N4NiO18", "space_group": "P-1", "property": "effective masses", "method": {"name": "r²SCAN+U+rVV10 without spin–orbit coupling or phonons, as the bare bands' conductivity masses, averaged over each edge's carriers at 300 K", "program": "The DFT code and BoltzTraP2 26.3.1"}, "notes": ["A carrier's mass is the harmonic mean over directions.", "The distance to the next band is the least at one k-point, among the states within 0.1 eV of the edge.", "A density-of-states mass is that of one band with both spins which would hold as many carriers.", "The moments are held in their order, which a real crystal may have lost at 300 K. Another order, even of nearly the same energy, can halve or double a heavy mass.", "Values are capped at 50 mₑ. A heavier mass is only rough, and the interpolation's noise can make it far too light.", "These masses can depend strongly on the U, and with the same U two codes differed by a quarter in one of our tests. Real carriers in such a crystal may hop as small polarons, which are left out.", "Coordinates of k are in the reciprocal axes of the conventional cell.", "The remaining notes are on the crystal's structure and ground state.", "In our tests on oxides of divalent Mn or Ni, the gap in r²SCAN with a U was mostly too narrow, by up to 1.8 eV.", "r²SCAN+U+rVV10 can choose the wrong magnetic order, or give one to a crystal that really has none."], "caution": "Some of these results are doubtful; see the notes after them.", "structure": {"cell": {"a": 6.456, "b": 7.447, "c": 14.065, "alpha": 97.26, "beta": 96.48, "gamma": 93.82}, "sites": [["Ba", "2i", 0.2679, 0.1574, 0.5947], ["Ni", "1a", 0, 0, 0], ["C", "2i", -0.0029, 0.0194, 0.2022], ["C", "2i", 0.2097, 0.1026, 0.1893], ["C", "2i", 0.3354, 0.1725, 0.3714], ["C", "2i", 0.3565, 0.1817, 0.2661], ["C", "2i", 0.4275, 0.1902, 0.0819], ["C", "2i", 0.4329, 0.7229, 0.8413], ["O", "2i", 0.0461, 0.9833, 0.7145], ["O", "2i", 0.1104, 0.7415, 0.9961], ["O", "2i", 0.1215, 0.8035, 0.5129], ["O", "2i", 0.1241, 0.0377, 0.8754], ["O", "2i", 0.1484, 0.5203, 0.6331], ["O", "2i", 0.2857, 0.3119, 0.4209], ["O", "2i", 0.3538, 0.6404, 0.3827], ["O", "2i", 0.3817, 0.0296, 0.4033], ["O", "2i", 0.4356, 0.2225, 0.7885], ["N", "2i", 0.2492, 0.1065, 0.0983], ["N", "2i", 0.4682, 0.7284, 0.7503], ["H", "2i", 0.0359, 0.6526, 0.9439], ["H", "2i", 0.0959, 0.7075, 0.5525], ["H", "2i", 0.0441, 0.521, 0.6777], ["H", "2i", 0.0947, 0.6886, 0.0558], ["H", "2i", 0.212, 0.7523, 0.466], ["H", "2i", 0.2696, 0.5964, 0.6705], ["H", "2i", 0.2849, 0.6438, 0.3178], ["H", "2i", 0.2912, 0.6464, 0.8527], ["H", "2i", 0.3301, 0.5116, 0.3938], ["H", "2i", 0.3434, 0.1756, 0.8316], ["H", "2i", 0.4573, 0.1899, 0.0076], ["H", "2i", 0.4472, 0.7034, 0.1741], ["Cl", "2i", 0.0981, 0.5468, 0.175]], "relaxed_in": "r²SCAN+U+rVV10 (U = 2.4 eV on Ni)", "starting_structure": "a measured one from the Crystallography Open Database"}, "values": {"electron_mass_mₑ": "over 50", "electron_masses_by_direction_mₑ": {"at 9° from the normal to the bc plane": 25, "at 6° from b": "over 50", "normal to the ab plane": "over 50"}, "electron_mass_within_layers_mₑ": 49, "electron_density_of_states_mass_mₑ": 11, "effective_density_of_conduction_states_at_300_K_per_cm3": 8.9e+20, "conduction_bottom_at": "zone-boundary point k = (0, 0.5, 0)", "distance_to_the_next_conduction_band_of_its_spin_eV": 0.04, "distance_to_the_conduction_bottom_of_the_other_spin_eV": 0.02, "hole_mass_mₑ": 19, "hole_masses_by_direction_mₑ": {"at 2° from c": 7.0, "at 2° from the normal to the bc plane": "over 50", "at 4° from the normal to the ac plane": "over 50"}, "hole_mass_within_layers_mₑ": 13, "hole_density_of_states_mass_mₑ": 7.9, "effective_density_of_valence_states_at_300_K_per_cm3": 5.6e+20, "valence_top_at": "zone-boundary point k = (0, 0, 0.5)", "distance_to_the_next_valence_band_of_its_spin_eV": 0.41, "distance_to_the_valence_top_of_the_other_spin_eV": 0.48}, "ground_state": {"method": "r²SCAN+U+rVV10", "program": "dft", "energy_above_hull_meV_per_atom": 126, "magnetic_order": "ferromagnetic", "kind_of_order_is_decided_in_this_method": false}, "notes_on_the_results": {"notes": ["The conduction band comes within 0.02 eV of its bottom at the zone-boundary point k = (0, 0.5, −0.5) too.", "Electrons, whose edge lies at the zone-boundary point k = (0, 0.5, 0): 25.1 mₑ at 9° from the normal to the bc plane, 140 at 6° from b and 570 normal to the ab plane, with a harmonic mean of 61. Within the layers the mass runs from 25.7 mₑ along a to 530 at 8° from c, with a harmonic mean of 49.0, or 33.9 with the heavier counted as 50. Their band comes within 0.02 eV of that edge at the zone-boundary point k = (0, 0.5, −0.5), where the gap counts as direct. Their density-of-states mass, that of one band with both spins which would hold as many carriers as all their valleys do, is 10.8 mₑ. At the edge's own wavevector, the next band of its spin lies 0.14 eV higher. Among the states within 0.1 eV of the edge, that vertical distance falls to about 0.04 eV. The other spin's edge lies about 0.02 eV higher.", "The valence band comes within 0.02 eV of its top at the zone-boundary point k = (0, 0.5, −0.5) too.", "Holes, whose edge lies at the zone-boundary point k = (0, 0, 0.5): 6.99 mₑ at 2° from c, 96 at 2° from the normal to the bc plane and 1500 at 4° from the normal to the ac plane, with a harmonic mean of 19.4. Within the layers the mass runs from 6.99 mₑ at 2° from c to 96 at 4° from a, with a harmonic mean of 13.0, or 12.3 with the heavier counted as 50. Their band comes within 0.02 eV of that edge at the zone-boundary point k = (0, 0.5, −0.5), where the gap counts as direct. Their density-of-states mass, that of one band with both spins which would hold as many carriers as all their valleys do, is 7.89 mₑ. At the edge's own wavevector, the next band of its spin lies 0.43 eV lower. Among the states within 0.1 eV of the edge, that vertical distance falls to about 0.41 eV. The other spin's edge lies about 0.48 eV lower.", "The remaining notes are on the crystal's structure and ground state.", "Its volume ends 5% smaller than in the measured structure from which it began. The calculation leaves out thermal and zero-point expansion.", "The magnetic order is undecided, since the lowest states are too close to rank with confidence."], "on_the_method": {"known_error": "We have no test on magnets or on bands as narrow as its electrons' and holes', whose masses depend strongly on the functional and the U, and whose real carriers often hop as small polarons."}}, "run_times": {"this_property": ["r²SCAN+U+rVV10 single point with band energies, 4 runs (63 atoms, 96 k-points, spin-polarised): from 71 s (bands at 51 k-points) to 2.4 min (bands at 320 k-points) on 16 vCPUs (AMD EPYC), summing to 7.5 min.", "BoltzTraP2, band interpolation and Boltzmann transport (63 atoms, 8 bands, 161 irreducible k-points): 2 s on 4 vCPUs (Intel Xeon).", "Together these used 2.0 vCPU-hours."]}}